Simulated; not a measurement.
{"formula": "Ag3CuCl4", "space_group": "I-42m", "property": "band gap", "method": {"name": "HSE06, without phonons or spin–orbit coupling, but for the values that name the coupling", "program": "dft", "known_error": "In our tests on 80 compounds of Cu or Ag, HSE06 missed the measured gap by 0.35 eV on average, and was usually too narrow."}, "notes": ["Coordinates of k are in the reciprocal axes of the conventional cell.", "The remaining notes are on the crystal's structure and ground state.", "r²SCAN binds monovalent Cu in halides too weakly against divalent Cu and the metal, by 0.3 to 0.5 eV for each Cu atom in our tests against measurement. So it makes the real CuCl, CuBr and CuI unstable, and halides with less Cu too stable."], "caution": "The crystal's structure or ground state is in some doubt; see the notes after the results.", "structure": {"cell": {"a": 6.698, "c": 7.388}, "sites": [["Ag", "2a", 0, 0, 0], ["Ag", "4d", 0, 0.5, 0.25], ["Cu", "2b", 0, 0, 0.5], ["Cl", "8i", 0.2326, 0.2326, 0.3921]], "relaxed_in": "r²SCAN+rVV10", "starting_structure": "a calculated one from the Alexandria database"}, "values": {"band_gap_eV": 1.93, "gap_type": "indirect", "valence_top_at": "zone-boundary point k = (0, 0, 1)", "conduction_bottom_at": "Γ", "least_direct_gap_eV": 2.09, "least_direct_gap_at": "Γ", "band_gap_with_spin_orbit_eV": 1.92}, "ground_state": {"method": "r²SCAN+rVV10", "program": "dft", "energy_above_hull_meV_per_atom": 64, "band_gap_eV": 0.6, "magnetic_order": "none"}, "notes_on_the_results": {"notes": ["The gap with spin–orbit coupling is HSE06's, less the 0.01 eV that the coupling takes from the gap in r²SCAN on this structure.", "The remaining notes are on the crystal's structure and ground state.", "The crystal's relaxation moved far from the starting structure.", "Another structure of this formula, one from Alexandria in space group Pmn2_1, lies 5 meV per atom below the crystal."]}, "run_times": {"this_property": ["HSE06 single point with band energies (8 atoms, 5×5×5 k-mesh, bands at 4 k-points): 40 s on 16 vCPUs (Intel Xeon).", "r²SCAN single point, 2 runs (8 atoms): 5 s (75 k-points) and 15 s (6×6×6 k-mesh) on 4 vCPUs (Intel Xeon).", "r²SCAN single point with band energies, 3 runs (8 atoms, 5×5×5 k-mesh): from 12 s (bands at 6 k-points) to 30 s (bands at 94 k-points) on 4 vCPUs (Intel Xeon), summing to 55 s.", "r²SCAN+SOC single point with band energies (8 atoms, 5×5×5 k-mesh, with a search for the band edges over many further k-points): 26 s on 16 vCPUs (Intel Xeon).", "Together these used 23 vCPU-minutes.", "Of these, the runs added for a study of the band edges with spin–orbit coupling (methods run: r²SCAN, r²SCAN+SOC) used 12 vCPU-minutes.", "A calculation may also rest on runs that weren't added for it."]}}